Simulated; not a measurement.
{"formula": "HfRhBi", "space_group": "F-43m", "property": "Seebeck coefficient against doping and temperature", "of": {"carriers": "holes"}, "method": {"name": "Boltzmann equation at a constant relaxation time, on r²SCAN's bands with spin–orbit coupling", "program": "The DFT code and BoltzTraP2 26.3.1", "known_error": "In our tests on 18 doped crystals with gaps under 1 eV in r²SCAN, it missed 76 measured coefficients by 24 μV/K in the median, and nine in ten by under 100."}, "notes": ["BoltzTraP2 interpolated the bands from 101 k-points that symmetry leaves distinct, and misses further points near the edges by about 2 meV.", "In an intermetallic compound of a transition metal, HSE06 can make the gap far too wide.", "The undoped values hang on the gap, and the coefficient above all on the assumption that electrons and holes have the same relaxation time. At 300 K they hold only for a perfect crystal, since a real one's defects can outnumber so few carriers. At 300 K the coefficient can be tens of μV/K off, since the sums count no state over 18 kT from the Fermi level.", "Each mass is that of one parabolic band with as many holes and the same conductivity or Seebeck coefficient. Those are of the holes alone, and count the undoped crystal's own among them.", "While one sign of carrier conducts, the coefficient depends on how the relaxation time changes with energy, and not on its length. The second set of values has scattering in proportion to the density of states, which in doped crystals missed measurements by more, nearly always falling short, and sometimes had the wrong sign.", "Doping only moves the Fermi level in the static crystal's bands, which is crude at 10²¹ per cm³. Phonon drag and polarons are left out, and whether the crystal can be so doped or so heated isn't calculated.", "The remaining notes are on the crystal's structure and ground state.", "The ground state's two gaps alone don't show whether spin–orbit coupling has inverted the bands.", "Without spin–orbit coupling, the gap in r²SCAN of a compound of Pb, Bi or Po can be far wider than the real one, as it is in PbTe and Bi₂Te₃."], "caution": "Some of these results are doubtful; see the notes after them.", "structure": {"cell": {"a": 6.379}, "sites": [["Hf", "4a", 0, 0, 0], ["Rh", "4c", 0.25, 0.25, 0.25], ["Bi", "4b", 0.5, 0.5, 0.5]], "relaxed_in": "r²SCAN", "starting_structure": "a calculated one, made by putting other elements into a structure from the Materials Project or the Crystallography Open Database and relaxing it with the learned potential PET-OMat"}, "values": {"net_doping_per_cm3": [1e+18, 1e+19, 1e+20, 1e+21], "seebeck_coefficient_microvolt_per_K": {"300 K": [511, 316, 143, 45], "600 K": [549, 415, 227, 86], "900 K": [49, 413, 284, 125]}, "seebeck_coefficient_with_scattering_by_density_of_states_microvolt_per_K": {"300 K": [448, 255, 97, 21], "600 K": [155, 345, 167, 39], "900 K": [-272, 93, 210, 59]}, "conductivity_over_relaxation_time_1e18_per_ohm_m_s": {"300 K": [0.04, 0.4, 4.0, 37], "600 K": [0.042, 0.39, 3.9, 36], "900 K": [0.19, 0.42, 3.8, 35]}, "undoped_seebeck_coefficient_microvolt_per_K": {"300 K": -421, "600 K": -144, "900 K": -62}, "undoped_seebeck_coefficient_with_scattering_by_density_of_states_microvolt_per_K": {"300 K": -872, "600 K": -433, "900 K": -283}, "undoped_conductivity_over_relaxation_time_1e18_per_ohm_m_s": {"300 K": 3.6e-05, "600 K": 0.019, "900 K": 0.2}, "undoped_carriers_of_each_sign_per_cm3": {"300 K": 240000000000000.0, "600 K": 1.5e+17, "900 K": 1.9e+18}, "fermi_level_below_the_valence_band_top_eV": {"300 K": [-0.09, -0.02, 0.06, 0.27], "600 K": [-0.23, -0.11, 0.02, 0.26], "900 K": [-0.33, -0.22, -0.03, 0.24]}, "conductivity_mass_in_electron_masses": {"300 K": [0.71, 0.71, 0.71, 0.76], "600 K": [0.72, 0.72, 0.72, 0.78], "900 K": [0.75, 0.75, 0.75, 0.81]}, "seebeck_mass_in_electron_masses": {"300 K": [1.1, 1.2, 1.2, 1.5], "600 K": [1.3, 1.3, 1.3, 1.5], "900 K": [1.4, 1.4, 1.4, 1.6]}, "highest_power_factor_over_relaxation_time_1e10_W_per_m_K2_s": {"300 K": 8.3, "600 K": 27, "900 K": 54}, "doping_at_that_power_factor_per_cm3": {"300 K": 2e+20, "600 K": 8e+20, "900 K": 1e+21}, "seebeck_coefficient_at_that_power_factor_microvolt_per_K": {"300 K": 117, "600 K": 97, "900 K": 125}, "with_a_coefficient_of_at_least_100_microvolt_per_K": {"highest_power_factor_over_relaxation_time_1e10_W_per_m_K2_s": {"600 K": 27}, "doping_at_that_power_factor_per_cm3": {"600 K": 7e+20}, "seebeck_coefficient_at_that_power_factor_microvolt_per_K": {"600 K": 100}}, "gap_of_these_bands_eV": 0.54}, "ground_state": {"method": "r²SCAN", "program": "dft", "energy_above_hull_meV_per_atom": 0, "magnetic_order": "none"}, "notes_on_the_results": {"notes": ["The undoped crystal's own electrons and holes change the coefficient by 10 μV/K or more up to 10¹⁸ per cm³ at 600 K and up to 10¹⁹ at 900 K, and the second set's often at heavier doping and lower temperature too. Those values hang on the gap, and on giving electrons and holes the same relaxation time. HSE06 gives these bands a gap of 0.76 eV.", "The bands have a gap of 0.54 eV, against a gap of 0.52 eV without spin–orbit coupling.", "Within 0.3 eV of their top, the valence bands have maxima at Γ (one valley, shared by 2 bands) and at Γ (one valley, 0.22 eV lower).", "The highest power factor is sought among the dopings of 10¹⁷ to 10²¹ per cm³ that give the coefficient the carriers' own sign, and leave the Fermi level within 0.5 eV of the gap. At 900 K it is still rising at one of those limits. At 600 K its coefficient is under 100 μV/K in size, so the carriers' own conduction of heat would leave a poor thermoelectric."]}, "run_times": {"this_property": ["r²SCAN+SOC single point with band energies, 4 runs (3 atoms, 7×7×7 k-mesh): from 11 s (bands at 15 k-points) to 19 s (bands at 26 k-points) on 4 vCPUs, summing to 59 s.", "BoltzTraP2, band interpolation and Boltzmann transport (3 atoms, 10 bands, 101 irreducible k-points): 17 s on 4 vCPUs (Intel Xeon).", "BoltzTraP2, band interpolation and search for valleys (3 atoms, 10 bands, 101 irreducible k-points): 13 s on 4 vCPUs (Intel Xeon).", "Together these used 5.9 vCPU-minutes."]}}